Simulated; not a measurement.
{"formula": "EuCuOSe", "space_group": "P4/nmm", "property": "magnetic ordering temperature, exchange couplings and magnons", "method": {"name": "r²SCAN+U (U = 5.4 eV on Eu) linear response, with a classical Monte Carlo", "program": "The DFT code and UppASD 6.0.2", "known_error": "Our tests had too few crystals with such spins to give its error."}, "notes": ["These values belong to the calculated collinear order, which may well not be the real one, and another order would have others.", "In our tests on weakly coupled magnets, this response put near neighbours' couplings up to 4 meV too far in favour of the calculated order, which can be more than europium's whole coupling in a salt.", "The spins are turned slightly, with all the electrons free to relax, and the energy is mapped on E = −Σ J e·e over pairs of unit vectors, so a positive J favours parallel spins.", "The response is on a k-mesh of 1,014 points, with 92 empty bands and a smearing of 0.1 eV.", "The Curie–Weiss temperature is much rougher than an ordering temperature, and can have the wrong sign where couplings compete.", "The remaining notes are on the crystal's structure and ground state.", "r²SCAN can make the volume of a compound of divalent Eu 5% too small. It also binds trivalent Eu too weakly, by about 0.6 eV for each Eu atom beyond its usual error, in our test against measurement.", "r²SCAN can choose the wrong magnetic order in a metal."], "caution": "Some of these results are doubtful; see the notes after them.", "values": {"curie_temperature_K": null}, "structure": {"origin_choice": 2, "cell": {"a": 3.964, "c": 8.943}, "sites": [["Eu", "2c", 0.25, 0.25, 0.3719], ["Cu", "2a", 0.75, 0.25, 0], ["O", "2b", 0.75, 0.25, 0.5], ["Se", "2c", 0.25, 0.25, 0.8338]], "relaxed_in": "r²SCAN", "starting_structure": "a calculated one from the Materials Project"}, "ground_state": {"method": "r²SCAN", "program": "dft", "energy_above_hull_meV_per_atom": 0, "magnetic_order": "ferromagnetic", "kind_of_order_is_decided_in_this_method": false}, "notes_on_the_results": {"notes": ["None of the figures below is given as a value, since its Eu has the moment of the trivalent ion, whose real orbital moment cancels its spin, so that the real crystal may lack the model's spins on Eu.", "In this calculation it is a metal. Its spins are Eu 6.13 μB, with what they induce around them.", "The chief couplings in meV, each with the first atom's number of such neighbours: Eu–Eu +0.27 (4 at 3.62 Å), +1.43 (4 at 3.96 Å), −0.10 (4 at 5.61 Å), +0.02 (4 at 7.22 Å).", "All of one atom's couplings add up to: Eu +6.67 meV. The model fades them out between 7 and 14 Å, and each sum is of the faded ones, though the chief couplings are given whole.", "In the model this order is stable against every small turn, so no spiral, canting or other order lies lower.", "In a classical Monte Carlo (UppASD) it orders at 15 K, against 26 K in mean field. In one direction its order has next to no stiffness, since its layers or chains are hardly coupled or since couplings cancel, and a lone layer or chain of such spins never quite orders. So the Monte Carlo's figure is only an estimate: the temperature at which the order spreads across the finite sample that was simulated, or across one of its layers. Whether and where the real crystal orders would depend on its anisotropy and on quantum fluctuations, which are left out. The Curie–Weiss temperature is +26 K.", "Magnons, by UppASD's linear spin-wave theory without anisotropy: their band is 4.2 meV wide, and the stiffness D of ħω = Dq² is 2.7 meV Å², the geometric mean of three principal values that run from 0.31 to 8.0. That is an exchange stiffness A of 0.09 pJ/m. The higher magnons would be broadened by the electrons' spin flips.", "The remaining notes are on the crystal's structure and ground state.", "Its Eu has a moment of about 6 μB, which marks it as trivalent, or nearly so. The real trivalent ion has no moment in its ground state, since its orbital moment, which is left out here, cancels its spin. r²SCAN also puts its one empty majority-spin 4f level at or just above the Fermi level, which closes any real gap or makes it far too narrow.", "The magnetic order is undecided, since the lowest states are too close to rank with confidence.", "r²SCAN puts europium's filled 4f states too high, which often closes a gap, and then makes its magnetic order unreliable. In that functional the crystal's electrons nearly fill whole bands, so the real one may well be a semiconductor."]}, "run_times": {"this_property": ["r²SCAN+U single point (8 atoms, 100 k-points, spin-polarised, light settings): 26 s on 4 vCPUs (AMD EPYC).", "r²SCAN+U single point with exchange couplings (8 atoms, 1,014 k-points, spin-polarised): 18 min on 16 vCPUs (AMD EPYC).", "UppASD, classical Heisenberg Monte Carlo temperature scan with the model's ground state and spin waves (2 spins and 154 couplings per cell, supercells of some thousands of spins): 41 s on 16 vCPUs (AMD EPYC).", "Together these used 5.0 vCPU-hours."]}}